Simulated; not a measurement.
{"fragment": "CH3O", "formula": "CH3O", "covered_by": "(MeCp)*, 3 in the cell, or 1.9 a nm²", "abbreviations": {"MeCp": "methylcyclopentadienyl, C6H7"}, "face": "Ru(0001)", "about": "Part of a network of reactions for the thermal atomic layer deposition of Ru on itself. The slab was cut from the crystal at rev-vdW-DF2's lattice (a = 2.711, c = 4.276 Å), and is 6.4 Å thick, with its lowest 50% of atoms held. In rev-vdW-DF2's tests of this slab with Cl, CO and an adatom, a finer k-mesh than the energies' moved an energy of adsorption by up to 0.01 eV (0.5%), a wider cell (where the site was the same) by 0.01 eV (0.6%), and more held layers by 0.07 eV (3.3%), where the percentages are of those energies' mean size.", "method": "Plane-wave PAW DFT in our DFT code. rev-vdW-DF2 made the structures and vibrations, from starts that learned potentials proposed, and r²SCAN+rVV10, optB88-vdW and RPBE are single points on those structures. optB88-vdW is close kin to rev-vdW-DF2, so their agreement shows little. RPBE has no dispersion, so it binds large fragments too weakly, to the slab and to each other. A star marks what is adsorbed. Energies are electronic, with no zero-point energy unless they say so. PET-MAD ran with D3 dispersion. The slab is Ru100, with its lowest 50 atoms held, in a cell of 1.59 nm² by 22.5 Å, with a dipole correction. Its k-mesh is 2×2 shifted for structures and 3×3 shifted for energies, which are extrapolated from a Gaussian smearing of 0.2 eV. Each energy had a search for lower electronic states. rev-vdW-DF2's also tested for a magnet, and the other methods have spin only where it found one. In a bond or a structure the slab's atoms are marked (s) and the layer's (l), and z is from the slab's highest atom under the layer alone. Atoms count as bonded within 1.22 times the sum of their covalent radii plus 0.1 Å, and hollows of different stacking aren't told apart. Wavenumbers are with the slab held still, so by the reduced mass the stretch of a bond to one of its atoms is too low, by up to about half where that atom is much the lighter. The layer is held still too, so the stretch of a heavy atom's bond to one of its light atoms can be several times too low. The layer's copies are spectators, and whatever the equation names is added to them. Every structure has that same count, which stay whole on the slab but are arranged anew, and its energy is taken against the layer alone, as its own search arranged it, which needn't be the lowest way. What is added can squeeze the spectators into the rest of a small cell, which can cost more than on a wide face at this coverage. Only a metal atom that is added, bare or in a complex, may bond to spectators, and not if one of its ligands is their like. Any other bond to one counts as another species, and so as another step. Whether such a layer would form, or last at a process's temperature, isn't tested here.", "the_layer_alone_in_rev-vdW-DF2": {"copies_by_their_bonds": {"C to 1 Ru (×5)": 2, "C to 1 Ru (×4); C to 2 Ru": 1}}, "known_errors": ["Against 9 binding energies of H, O and small molecules on Ru, Rh and Ir, derived from measurements, the mean absolute error was 0.33 eV (29% of the mean size) in rev-vdW-DF2, 0.49 (43%) in r²SCAN+rVV10, 0.33 (29%) in optB88-vdW and 0.29 (25%) in RPBE. In rev-vdW-DF2, all of them were too strong. RPBE's error is mostly that of NH₃ and two alkanes, which it binds too weakly or not at all. In rev-vdW-DF2, 7 differences between them of over 0.2 eV (0.61 on average) were 25% off, and 100% had the right sign. So rev-vdW-DF2 missed our pass mark (0.2 eV and 25%, with differences under 50% off and 85% right in sign). Trends between faces are barely tested. No measured case had a halogen, a precursor or a large ligand, or was on Mo or a compound.", "That check is of clean faces. Among spectators only two values were checked, water's binding among O on Ru and CO's barrier to burning among O on Rh (with 0.44 of a layer, against the measured 0.5), and the mean absolute error was 0.18 eV (20% of the mean size) in rev-vdW-DF2, 0.33 (37%) in r²SCAN+rVV10, 0.18 (21%) in optB88-vdW and 0.27 (30%) in RPBE. These are too few for a pass.", "A lower arrangement may exist. A fragment that is no step's reactant has seldom had such a start.", "Of 161 random states and tops on covered faces, a search twice as long from another seed found one lower by over 0.1 eV for 29 (18%), by 1.12 eV at most, and only a higher one for 25. It found one for 1 of the 2 that had none.", "In 14 random cases with no spin in the narrower cells, VASP's r²SCAN+rVV10 gave the saddles' heights over their two ends within 0.008 eV of this program's on average (1.0% of their mean size), and 0.04 eV at worst."], "search": "The learned potential PET-MAD relaxed 73 starts, and then 32 changes to the lowest. Some were set aside, as it bonded to a spectator (3 starts); a spectator broke up (2 starts); it broke up (1 start). Another learned potential relaxed the lowest again. DFT relaxed 4 of the proposed structures.", "reaction": "CH4(g) + H2O(g) → CH3O* + 1.5 H2(g)", "its_energy_eV": {"covered": {"rev-vdW-DF2": 0.43, "r²SCAN+rVV10": 0.43, "optB88-vdW": 0.32, "RPBE": 1.33, "range": "1.01 eV, 161% of their mean size (0.11 eV without RPBE)", "signs": "agree"}, "clean": {"rev-vdW-DF2": 0.34, "r²SCAN+rVV10": 0.32, "optB88-vdW": 0.28, "RPBE": 1.18}}, "rise_from_the_clean_face_eV": {"rev-vdW-DF2": 0.09, "r²SCAN+rVV10": 0.11, "optB88-vdW": 0.04, "RPBE": 0.15, "range": "0.11 eV, of values near zero (0.07 eV without RPBE)", "signs": "agree"}, "in_rev-vdW-DF2": {"bonded": "O to 3 Ru", "bonded_on_the_clean_face": "O to 3 Ru", "bonds_to_the_slab_Å": {"O5–Ru(s)": [2.15, 2.17, 2.35]}, "own_bonds_Å": {"C1–H2": 1.1, "C1–H3": 1.1, "C1–H4": 1.1, "C1–O5": 1.42}, "bader_charge_e": -0.53, "bader_charges_e": {"C1": 0.49, "H2": 0.02, "H3": 0.01, "H4": 0.0, "O5": -1.05}, "work_function_eV": {"the_layer_alone": 3.84, "with_it": 3.7}, "wavenumbers_cm-1": "90 112 159 243 280 322 994 1118 1122 1400 1423 1430 2887 2954 2964", "to_the_nearest_spectators_Å": ["H3–H(l) 2.36", "O5–H(l) 2.66", "H4–H(l) 2.76"], "structure_Å": "C1 0.00 0.00 2.85; H2 0.92 -0.60 2.95; H3 0.15 0.98 3.34; H4 -0.83 -0.53 3.35; O5 -0.31 0.19 1.48; Ru(s) -0.43 -1.27 -0.12; Ru(s) -1.78 1.06 -0.14; Ru(s) 0.90 1.01 -0.11; H(l) -1.16 2.74 2.49; H(l) -2.73 0.84 2.34; H(l) -1.26 -3.14 2.54"}, "notes": ["Some of the clean face's values are from a cell of another width."], "run_times": ["a search for a fragment's layers with the learned potential PET-MAD (217 atoms): 6,153 s on 16 vCPUs (AMD EPYC).", "anneals by molecular dynamics, and relaxations with a learned potential, and not DFT (139 atoms): 61 s on one shared H100.", "relaxations with a learned potential, and not DFT, 2 runs (139 to 144 atoms): 1 to 2 s each on one shared H100.", "rev-vdW-DF2 relaxation of a slab in our DFT code, 8 runs (139 to 144 atoms): 289 to 749 s each on 16 vCPUs (AMD EPYC, Intel Xeon).", "rev-vdW-DF2 single point on a slab in our DFT code, with a search for lower electronic states, 4 runs (139 to 144 atoms): 71 to 1,580 s each on 16 vCPUs (AMD EPYC, Intel Xeon).", "a search for a fragment's poses with the learned potential PET-MAD (105 atoms): 223 s on 16 vCPUs (Intel Xeon).", "a search for a fragment's poses among spectators with the learned potential PET-MAD (144 atoms): 797 s on 16 vCPUs (Intel Xeon).", "r²SCAN+rVV10 single point on a slab in our DFT code, with a search for lower electronic states, 2 runs (139 to 144 atoms): 377 to 473 s each on 16 vCPUs (AMD EPYC, Intel Xeon).", "optB88-vdW single point on a slab in our DFT code, with a search for lower electronic states, 2 runs (139 to 144 atoms): 137 to 244 s each on 16 vCPUs (Intel Xeon).", "RPBE single point on a slab in our DFT code, with a search for lower electronic states, 2 runs (139 to 144 atoms): 64 to 94 s each on 16 vCPUs (AMD EPYC).", "rev-vdW-DF2 force constants of an adsorbate by finite differences in our DFT code (144 atoms): 1,406 s on 16 vCPUs (Intel Xeon)."]}